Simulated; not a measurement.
{"formula": "TlInSnBr4", "space_group": "Cmcm", "property": "orbital make-up of the electronic states", "method": {"name": "r²SCAN+rVV10, with Löwdin's projections of the states", "program": "our DFT code", "known_error": "In our tests on 61 crystals, our DFT code and VASP agreed within 0.05 eV on a centre and 1 point on a share nine times in ten, but another choice of orbitals often changes a share by 10 to 60% of itself, and typically moves a centre by 0.1 eV, or by 0.3 for an early metal's d and 0.7 for a metal's p."}, "notes": ["Our DFT code projects the states on free atoms' orbitals, made orthogonal by Löwdin's method, and our own script averages over energy, so counts and shares are approximate.", "A shell's centre is the mean energy of the middle 80% of its filled states, over all its element's atoms, and its marks are the means around their 10% and 90% points. Its count includes its share of the bonds, so a formally empty shell has one too.", "Energies are from the valence-band top, and states are counted down to −17 eV. A shell may have gaps between its marks, so its centre is a mean and needn't be a level. Weight in a distant band can pull a mark far out, and the centre too.", "The shares of the highest filled and the lowest empty state are means over any states that are degenerate with them. Those within 0.3 eV can differ, since a flatter band nearby can outweigh that state.", "The rest of the states lies in shells that aren't named, such as most elements' outer s, or in no orbital, as between the atoms.", "These states are calculated without spin–orbit coupling, which would split Br 4p, In 5p, Sn 5p and Tl 6p.", "The remaining notes are on the crystal's structure and ground state.", "Without spin–orbit coupling, the gap in r²SCAN+rVV10 of a halide of Tl or Pb is typically about 10% too narrow.", "With spin–orbit coupling a gap in r²SCAN+rVV10 is usually too narrow, so it needn't be nearer the real one than the gap without."], "structure": {"cell": {"a": 8.075, "b": 16.119, "c": 8.116}, "sites": [["Tl", "4c", 0, 0.1217, 0.25], ["In", "4c", 0, 0.3911, 0.25], ["Sn", "4c", 0, 0.7537, 0.25], ["Br", "4c", 0, 0.5688, 0.25], ["Br", "4c", 0, 0.9303, 0.25], ["Br", "8d", 0.25, 0.25, 0]], "relaxed_in": "r²SCAN+rVV10", "starting_structure": "a calculated one from the Alexandria database"}, "values": {"filled_shells": {"Tl 6s": {"electrons_per_atom": 2.0, "centre_eV": -5.64, "lower_mark_eV": -6.5, "upper_mark_eV": -2.9}, "Tl 6p": {"electrons_per_atom": 0.7, "centre_eV": null, "lower_mark_eV": null, "upper_mark_eV": -2.6}, "In 5s": {"electrons_per_atom": 1.9, "centre_eV": -3.89, "lower_mark_eV": -5.5, "upper_mark_eV": -1.7}, "In 5p": {"electrons_per_atom": 0.7, "centre_eV": null, "lower_mark_eV": null, "upper_mark_eV": -2.1}, "Sn 5s": {"electrons_per_atom": 1.9, "centre_eV": -6.09, "lower_mark_eV": -9.6, "upper_mark_eV": -1.1}, "Sn 5p": {"electrons_per_atom": 1.6, "centre_eV": null, "lower_mark_eV": null, "upper_mark_eV": -2.4}, "Br 4p": {"electrons_per_atom": 5.4, "centre_eV": -3.46, "lower_mark_eV": -5.6, "upper_mark_eV": -2.3}}, "shares_within_0.3_eV_of_the_valence_band_top_percent": {"Br 4p": 50, "Sn 5s": 36, "Sn 5p": 6, "In 5p": 2, "Tl 6p": 2, "In 5s": 2, "Tl 6s": 1, "the rest": 2}, "shares_within_0.3_eV_of_the_conduction_band_bottom_percent": {"Sn 5p": 70, "Br 4p": 8, "Tl 6p": 4, "In 5p": 4, "Sn 5s": 1, "the rest": 14}, "shares_of_the_highest_filled_state_percent": {"Br 4p": 55, "Sn 5s": 38, "In 5s": 2, "Tl 6p": 2, "In 5p": 1, "Tl 6s": 1, "the rest": 2}, "shares_of_the_lowest_empty_state_percent": {"Sn 5p": 68, "Br 4p": 7, "Tl 6p": 5, "In 5p": 5, "the rest": 15}}, "ground_state": {"method": "r²SCAN+rVV10", "program": "our DFT code", "energy_above_hull_meV_per_atom": 123, "magnetic_order": "none"}, "notes_on_the_results": {"notes": ["Part of Tl 6p lies far down, among the s bands, which pull its lower mark down to −15.8 eV, and can pull its centre too, which comes out at −5.44 eV, so neither is given as a value.", "Part of In 5p lies far down, among the s bands, which pull its lower mark down to −15.7 eV, and can pull its centre too, which comes out at −5.09 eV, so neither is given as a value.", "Part of Sn 5p lies far down, among the s bands, which pull its lower mark down to −15.9 eV, and can pull its centre too, which comes out at −5.99 eV, so neither is given as a value."]}, "run_times": {"this_property": ["Our DFT code, r²SCAN+rVV10 single point with density of states (14 atoms, 48 k-points, 448-point k-mesh for the density of states): 47 s on 16 vCPUs (Intel Xeon)."]}}